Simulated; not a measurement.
{"formula": "NaNpO2(OH)2", "space_group": "P2_12_12_1", "property": "magnetic ordering temperature, exchange couplings and magnons", "method": {"name": "r²SCAN+U (U = 1 eV on Np) fit to collinear orders' energies, with a classical Monte Carlo", "program": "The DFT code and UppASD 6.0.2", "known_error": "Our tests had too few crystals with such spins to give its error."}, "notes": ["These values belong to the calculated collinear order, which may well not be the real one, and another order would have others.", "The couplings are from the energies of collinear orders, with the relaxed crystal held. 15 runs were made, in cells of up to 64 atoms. The k-meshes have 16 to 36 points.", "The Curie–Weiss temperature is much rougher than an ordering temperature, and can have the wrong sign where couplings compete.", "With the same couplings, quantum spins S would have mean-field and Curie–Weiss temperatures (S + 1)/S times as large as these classical ones.", "With a U the couplings and magnons may still be too strong. Classical spins order too low, which can hide that in the temperature.", "The remaining notes are on the crystal's structure and ground state.", "The ground state's moments on neptunium are the spins alone, without the orbital moments that spin–orbit coupling brings. The real moments on neptunium, and their order, may be quite different, or they may vanish.", "With spin–orbit coupling a gap in r²SCAN+U is usually too narrow, so it needn't be nearer the real one than the gap without.", "r²SCAN+U can choose the wrong magnetic order, or give one to a crystal that really has none."], "caution": "Some of these results are doubtful; see the notes after them.", "values": {"curie_temperature_K": null}, "structure": {"cell": {"a": 6.076, "b": 7.594, "c": 7.8}, "sites": [["Na", "4a", 0.0422, 0.0619, 0.1743], ["Np", "4a", 0.0286, 0.2354, 0.6816], ["O", "4a", 0.0488, 0.9321, 0.5872], ["O", "4a", 0.1133, 0.5372, 0.6032], ["O", "4a", 0.1918, 0.7982, 0.2777], ["O", "4a", 0.2599, 0.7706, 0.9037], ["H", "4a", 0.1133, 0.8886, 0.481], ["H", "4a", 0.2565, 0.5583, 0.5517]], "relaxed_in": "r²SCAN+U (U = 1 eV on Np)", "starting_structure": "a measured one from the Crystallography Open Database"}, "ground_state": {"method": "r²SCAN+U", "program": "dft", "energy_above_hull_meV_per_atom": 0, "magnetic_order": "ferromagnetic", "kind_of_order_is_decided_in_this_method": false}, "notes_on_the_results": {"notes": ["Because of the f moments of Np, none of the figures below is given as a value.", "They are fitted to E = −Σ J e·e over pairs of unit vectors, so a positive J favours parallel spins. There are 7 couplings, out to 6.3 Å, which take in those of longer bonds. Of the couplings, 1 is too small to tell from none, and taken as none. The fit misses the energies by 0.00 meV per spin, where those energies span 2.0 meV per spin. The spins are Np 2.0 μB, by the orders' net moments. Spin–orbit coupling is left out, and the functional describes the f moments of Np badly, so what follows may be far from the truth.", "The chief couplings in meV, each with the first atom's number of such neighbours: Np–Np −0.02 (2 at 3.96 Å), +0.96 (2 at 4.16 Å), +0.02 (2 at 5.83 Å), +0.02 (2 at 5.94 Å), −0.05 (2 at 6.08 Å), +0.01 (2 at 6.28 Å).", "All of one atom's couplings add up to: Np +1.89 meV.", "In the model this order is stable against every small turn, so no spiral, canting or other order lies lower.", "In a classical Monte Carlo (UppASD) it orders at 1.9 K, against 7.3 K in mean field. In one direction its order has next to no stiffness, since its layers or chains are hardly coupled or since couplings cancel, and a lone layer or chain of such spins never quite orders. So the Monte Carlo's figure is only an estimate: the temperature at which the order spreads across the finite sample that was simulated, or across one of its layers. Whether and where the real crystal orders would depend on its anisotropy and on quantum fluctuations, which are left out. The Curie–Weiss temperature is +7.3 K.", "Magnons, by UppASD's linear spin-wave theory without anisotropy: their band is 4.1 meV wide, and the stiffness D of ħω = Dq² is 1.4 meV Å², the geometric mean of three principal values that run from 0.20 to 7.5. That is an exchange stiffness A of 0.01 pJ/m.", "The remaining notes are on the crystal's structure and ground state.", "The magnetic order is undecided, since the lowest states are too close to rank with confidence.", "The gap depends on the order: in r²SCAN+U and on the same k-points, another state, with opposed spins and no net moment, has a gap that is 0.15 eV wider."]}, "run_times": {"this_property": ["r²SCAN+U single point, 15 runs (spin-polarised): from 39 s (32 atoms, 36 k-points) to 2.2 min (64 atoms, 3×3×3 k-mesh) on 16 vCPUs (AMD EPYC), summing to 19 min.", "UppASD, classical Heisenberg Monte Carlo temperature scan with the model's ground state and spin waves (4 spins and 24 couplings per cell, supercells of some thousands of spins): 32 s on 16 vCPUs (AMD EPYC).", "Together these used 5.3 vCPU-hours."]}}